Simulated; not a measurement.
{"formula": "Ba2MgWO6", "space_group": "Fm-3m", "property": "relaxed structure and ground state", "method": {"name": "MS2", "program": "VASP 6.6.1", "in_general": "The crystal is relaxed with density functional theory in VASP, a plane-wave PAW code, using MS2, a meta-GGA functional, with spin. DFT starts from a learned potential's guess (PET-MAD or PET-OMat) where that lies near the starting structure, and from the starting structure too where the guess goes far. A few collinear magnetic orders are tried wherever a moment survives, and the relaxation keeps the starting symmetry unless such an order lowers it. All this is at 0 K, for perfectly ordered crystals, without zero-point energy, spin–orbit coupling, a Hubbard U or long-range dispersion forces. VASP gives the energies, forces and stresses, and our own optimiser moves the atoms and the cell, with the stress corrected for the finite cutoff. In our tests, runs on one structure settled in states up to 0.17 eV per atom apart, and volumes were up to 8% too small."}, "structure": {"cell": {"a": 8.088}, "sites": [["Ba", "8c", 0.25, 0.25, 0.25], ["Mg", "4a", 0, 0, 0], ["W", "4b", 0.5, 0.5, 0.5], ["O", "24e", 0.2614, 0, 0]], "relaxed_in": "MS2", "starting_structure": "a measured one from the Crystallography Open Database", "before_relaxation": {"space_group": "Fm-3m", "cell": {"a": 8.108}, "sites": [["Ba", "8c", 0.25, 0.25, 0.25], ["Mg", "4a", 0, 0, 0], ["W", "4b", 0.5, 0.5, 0.5], ["O", "24e", 0.262, 0, 0]]}}, "values": {"volume_Å3_per_atom": 13.23, "density_g_per_cm3": 7.27, "formation_energy_eV_per_atom": -2.839, "band_gap_eV": 3.15, "least_direct_gap_eV": 3.2, "magnetic_order": "none"}, "measured": ["Measured at an unlisted temperature: a = 8.108 Å (Day et al., Journal of Solid State Chemistry, 2011; COD 1563080). The relaxed volume is 0.7% smaller. In the measured cell, the relaxed fractional coordinates put every atom within 0.01 Å of its measured place."], "notes_on_the_results": {"notes": ["Relaxed Ba₂MgWO₆: space group Fm-3m, 10 atoms in the primitive cell, 13.23 Å³ per atom, 7.27 g/cm³", "Neighbours: Ba has 12 O at 2.86 Å [BaO₁₂ cuboctahedron]. Mg has 6 O at 2.11 Å [MgO₆ octahedron]. W has 6 O at 1.93 Å [WO₆ octahedron]. O has 1 W at 1.93 Å, 1 Mg at 2.11 Å and 4 Ba at 2.86 Å. The shortest Ba–Mg distance is 3.50 Å and Ba–W 3.50 Å.", "Formation energy: −2.839 eV per atom, from bcc Ba (space group Im-3m), hcp Mg (space group P6_3/mmc), bcc W (space group Im-3m) and O₂ molecules.", "Magnetism: no moments survive from a start with parallel spins.", "Band gap (MS2): 3.15 eV, indirect, from Γ to X. The least direct gap is 3.20 eV, at X."]}, "run_times": {"this_calculation": ["VASP, MS2 single point, 2 runs (10 atoms): 61 s (6×6×6 k-mesh) and 3.6 min (4×4×4 k-mesh, spin-polarised, light settings) on 4 vCPUs (AMD EPYC).", "The learned potential PET-OMat, finite-difference Hessian to precondition DFT's relaxation (10 atoms): 8 s on 4 vCPUs (AMD EPYC).", "VASP, MS2 relaxation (10 atoms, 4×4×4 k-mesh, 3 steps): 2.7 min on 4 vCPUs (Intel Xeon).", "VASP, MS2 single point with band energies (10 atoms, 4×4×4 k-mesh, bands at 50 k-points): 4.0 min on 4 vCPUs (Intel Xeon).", "Together these used 46 vCPU-minutes."]}}